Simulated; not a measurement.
{"formula": "Sr(NO3)2", "space_group": "Pa-3", "property": "the elastic constants, and the bulk, shear and Young's moduli", "method": {"name": "small strains, starting from the crystal as relaxed in r²SCAN+D4", "program": "our DFT code", "run_in": "r²SCAN+D4", "as_run": ["Our DFT code strained the relaxed crystal, in r²SCAN+D4."], "in_general": "The cell is strained slightly along each independent direction, its atoms are relaxed, and the elastic constants are read from the stresses, in the ground state's own method and magnetic order. The moduli are Hill's means for a dense polycrystal at 0 K. They say how a perfect crystal gives at first, and nothing of when it yields or breaks. Our DFT code, VASP or ABINIT gives the forces and stresses, and our own scripts fit the constants to them. Outside our DFT code they also relax the atoms, and they correct VASP's stress for its cutoff."}, "notes": ["Our DFT code strained the relaxed crystal, in r²SCAN+D4."], "values": {"bulk_modulus_in_GPa": 39, "shear_modulus_in_GPa": 15, "Young's_modulus_in_GPa": 39}, "structure": {"cell": {"a": 7.732}, "sites": [["Sr", "4a", 0, 0, 0], ["N", "8c", 0.3421, 0.3421, 0.3421], ["O", "24d", 0.0259, 0.7289, 0.781]], "relaxed_in": "r²SCAN+D4", "starting_structure": "a measured one from the Crystallography Open Database"}, "notes_on_the_results": {"notes": ["Elastic constants in GPa (atoms relaxed under strains of about 1%): C₁₁ = 50.9, C₁₂ = 33.3, C₄₄ = 20.7.", "A polycrystal, by Hill's mean: bulk modulus 39.1 GPa, shear modulus 14.7 GPa, Young's modulus 39.1 GPa, Poisson's ratio 0.33.", "A scan of these strained cells with the program dftd4 found no sharp step in D4."]}, "run_times": {"this_calculation": ["Our DFT code, r²SCAN+D4 relaxation in a fixed cell for the elastic constants, 3 runs (36 atoms, 54 k-points): from 24 s (3 steps) to 74 s (7 steps) on 16 vCPUs, summing to 2.7 min.", "dftd4, D4 dispersion coefficients under strain (36 atoms): 2 s on 4 vCPUs (AMD EPYC).", "Together these used 43 vCPU-minutes."]}}